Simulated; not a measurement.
{"material": "amorphous Hf₀.₆Sn₀.₄O₂ on GaN", "family": "amorphous insulators on GaN and silicon carbide", "design": {"channel": "GaN", "host": "Hf", "guest": "Sn", "share": 0.4, "nitrogen": 0}, "what": "one cell of amorphous Hf₀.₆Sn₀.₄O₂", "formula": "Hf21Sn14O70", "method": "Quenched from the melt with the learned potential PET-MAD, which also gave the vibrations, and relaxed with its cell in r²SCAN (our DFT code). The gap with vibrations is from one snapshot, so its difference from the gap at rest is noisy. A gap is at Γ. It passes over one filled level for every 20 anions, and up to as many empty ones that are spread over fewer than ten atoms. The optical permittivity is from r²SCAN in VASP.", "check_against_measurements": {"summary": "Barriers for holes were compared with 18 photoemission values from three groups, mostly of simple oxides on GaN. A change of insulator within one group's values was 0.63 eV off, against 1.03 eV for predicting no change, but among the metal oxides alone it was hardly better than predicting no change. Barriers for electrons failed the same check (1.6 eV off, no better than no change), and oxynitrides, the interface's own dipole and the other properties are unchecked.", "properties": {"barrier for holes": {"bar": "missed, with an error in a change of 0.63 eV, where 0.5 was allowed and predicting no change gives 1.03", "least_change_taken_as_resolved": "0.65 eV"}}, "failed": {"barrier for electrons": "an error in a change of 1.63 eV, against a bar of 0.50 and 1.60 for predicting no change"}}, "known_limit": "Against 12 measured cases on GaN and SiC, ten of this method's conduction edges were within about 0.8 eV, as often high as low. MgO's was about 3 eV too low, and that of an oxide of Al and Ti 1.5 eV too high. So a change in the barrier for electrons between insulators was no better than predicting none.", "caveats": ["By our own rule, a cell is partly crystallised if its cations' strongest Bragg peak is over half a perfect crystal's. Glassy ones have 0.15 to 0.4 of it, and some lie between.", "The hybrid's gaps of these glasses can miss those of real films by about 2 eV either way. Silica's is 9.9 eV against a measured 8.9 (Afanas'ev and Stesmans, 2000), and MgO's barriers on GaN are 2.3 eV for holes and 0.1 for electrons, against a measured 1.2 and 2.8 (Supardan and colleagues, 2019)."], "quench_ps": 15.0, "partly_crystallised": false, "density_g_cm3": 7.891, "optical_permittivity_zz": 4.118, "gap_ev": {"r2scan": 3.075, "hse06": 4.121, "dielectric_dependent_pbe0": 4.8, "dielectric_dependent_pbe0_with_vibrations": 4.535}, "cations": {"Hf": {"anions_around": 6.476, "median_bond_angstrom": 2.116}, "Sn": {"anions_around": 5.429, "median_bond_angstrom": 2.04}}, "largest_force_left_ev_angstrom": 0.055, "structure_from_learned_potential": {"lattice_angstrom": [[11.125, 0.0, 0.0], [0.0, 11.125, 0.0], [0.0, 0.0, 11.125]], "sites_fractional": [["O", 0.5199, 0.865, 0.7215], ["Hf", 0.3397, 0.1683, 0.9633], ["Hf", 0.0272, 0.9614, 0.7827], ["O", 0.9664, 0.8563, 0.6319], ["Hf", 0.2603, 0.0745, 0.4931], ["O", 0.6429, 0.6571, 0.0745], ["O", 0.0158, 0.1394, 0.832], ["Hf", 0.5579, 0.9675, 0.5586], ["O", 0.8806, 0.4344, 0.0314], ["O", 0.6544, 0.0491, 0.6992], ["Hf", 0.0739, 0.9182, 0.3232], ["O", 0.1846, 0.5599, 0.0664], ["O", 0.3352, 0.7656, 0.1248], ["Hf", 0.3444, 0.889, 0.7485], ["O", 0.1645, 0.8461, 0.7378], ["O", 0.5706, 0.8593, 0.9589], ["O", 0.2206, 0.5202, 0.7969], ["O", 0.5242, 0.1732, 0.9686], ["O", 0.0371, 0.787, 0.1857], ["Hf", 0.5893, 0.0068, 0.0657], ["O", 0.8161, 0.7913, 0.3067], ["O", 0.1901, 0.9021, 0.47], ["Hf", 0.1879, 0.4799, 0.4693], ["O", 0.9165, 0.2267, 0.6015], ["O", 0.6377, 0.0937, 0.2228], ["O", 0.7016, 0.0454, 0.9239], ["O", 0.874, 0.3976, 0.4003], ["Sn", 0.2741, 0.6028, 0.2121], ["O", 0.7888, 0.6453, 0.5053], ["O", 0.5453, 0.855, 0.2039], ["O", 0.2234, 0.9324, 0.2211], ["Sn", 0.3718, 0.5828, 0.7297], ["Sn", 0.6362, 0.1812, 0.8232], ["Sn", 0.067, 0.1696, 0.1565], ["O", 0.8932, 0.2075, 0.0877], ["O", 0.3593, 0.3506, 0.01], ["O", 0.5367, 0.6077, 0.6234], ["O", 0.2999, 0.0217, 0.8644], ["Sn", 0.3873, 0.8808, 0.2923], ["O", 0.6807, 0.3696, 0.2508], ["Hf", 0.4638, 0.3097, 0.5792], ["O", 0.4899, 0.821, 0.4551], ["O", 0.4069, 0.0094, 0.0767], ["O", 0.3532, 0.4769, 0.5794], ["O", 0.0832, 0.9106, 0.9588], ["O", 0.4586, 0.2808, 0.218], ["Sn", 0.211, 0.4309, 0.947], ["Hf", 0.5819, 0.2299, 0.329], ["O", 0.8266, 0.1878, 0.3233], ["O", 0.5294, 0.2949, 0.7383], ["Sn", 0.8565, 0.3755, 0.686], ["Hf", 0.2543, 0.9132, 0.0332], ["O", 0.8785, 0.6924, 0.0334], ["O", 0.3124, 0.7241, 0.3494], ["Sn", 0.5089, 0.4029, 0.0986], ["Sn", 0.941, 0.2823, 0.9304], ["O", 0.4623, 0.5847, 0.879], ["Hf", 0.8383, 0.8352, 0.4992], ["O", 0.5445, 0.1626, 0.4997], ["O", 0.1113, 0.5541, 0.3114], ["Sn", 0.1258, 0.7715, 0.5786], ["Sn", 0.9644, 0.6551, 0.2792], ["O", 0.3384, 0.7968, 0.9066], ["O", 0.028, 0.3083, 0.2629], ["O", 0.2447, 0.2652, 0.8317], ["Sn", 0.7095, 0.632, 0.6724], ["Hf", 0.9229, 0.8609, 0.0429], ["O", 0.0955, 0.3142, 0.0222], ["O", 0.3813, 0.0049, 0.6107], ["Hf", 0.7663, 0.5681, 0.9624], ["O", 0.8219, 0.5296, 0.782], ["O", 0.1282, 0.0712, 0.6397], ["Hf", 0.8552, 0.3607, 0.2024], ["Hf", 0.7167, 0.4853, 0.4163], ["O", 0.3347, 0.5073, 0.3606], ["Hf", 0.4705, 0.7087, 0.0046], ["Hf", 0.1268, 0.2381, 0.6984], ["Hf", 0.7964, 0.0118, 0.2826], ["O", 0.8734, 0.897, 0.8629], ["O", 0.8197, 0.5565, 0.249], ["O", 0.7212, 0.8245, 0.6378], ["O", 0.694, 0.7005, 0.8395], ["Hf", 0.684, 0.8894, 0.8147], ["O", 0.3244, 0.7234, 0.6227], ["O", 0.7001, 0.9561, 0.4338], ["Sn", 0.6695, 0.7268, 0.2322], ["O", 0.5905, 0.6169, 0.3531], ["O", 0.1137, 0.5966, 0.5712], ["O", 0.3001, 0.2342, 0.5734], ["O", 0.113, 0.1157, 0.3666], ["Hf", 0.4416, 0.6444, 0.4636], ["O", 0.9245, 0.9797, 0.4148], ["O", 0.0094, 0.7613, 0.422], ["O", 0.764, 0.9221, 0.1196], ["O", 0.9763, 0.0091, 0.1853], ["O", 0.7878, 0.2778, 0.8255], ["O", 0.2033, 0.1068, 0.0675], ["O", 0.3921, 0.04, 0.3722], ["Sn", 0.9725, 0.2365, 0.4296], ["O", 0.0124, 0.3697, 0.7817], ["O", 0.6445, 0.429, 0.9947], ["O", 0.1031, 0.3334, 0.5247], ["O", 0.7212, 0.4417, 0.5955], ["O", 0.5595, 0.3855, 0.4425], ["O", 0.4386, 0.5636, 0.1346]]}, "structure_after_r2scan": {"lattice_angstrom": [[11.246, -0.056, 0.181], [-0.056, 11.099, 0.028], [0.181, 0.028, 11.012]], "sites_fractional": [["O", 0.5232, 0.8751, 0.7192], ["Hf", 0.3377, 0.1671, 0.9533], ["Hf", 0.0283, 0.9604, 0.7823], ["O", 0.9685, 0.8561, 0.633], ["Hf", 0.2574, 0.078, 0.4871], ["O", 0.6438, 0.6565, 0.0813], ["O", 0.0135, 0.1385, 0.8326], ["Hf", 0.5604, 0.9797, 0.559], ["O", 0.8723, 0.4288, 0.0289], ["O", 0.6613, 0.0514, 0.7008], ["Hf", 0.0735, 0.9167, 0.3195], ["O", 0.18, 0.554, 0.0835], ["O", 0.3429, 0.7606, 0.1143], ["Hf", 0.346, 0.8867, 0.7384], ["O", 0.166, 0.8467, 0.7343], ["O", 0.5713, 0.8614, 0.9646], ["O", 0.2065, 0.5353, 0.8087], ["O", 0.5233, 0.186, 0.9775], ["O", 0.0386, 0.7828, 0.1838], ["Hf", 0.5835, 0.0111, 0.072], ["O", 0.8233, 0.7811, 0.311], ["O", 0.1908, 0.9021, 0.4632], ["Hf", 0.1959, 0.4815, 0.4785], ["O", 0.9156, 0.2254, 0.6029], ["O", 0.644, 0.0993, 0.2259], ["O", 0.6979, 0.0485, 0.9292], ["O", 0.873, 0.3949, 0.4131], ["Sn", 0.2821, 0.6046, 0.2156], ["O", 0.7906, 0.6394, 0.5095], ["O", 0.543, 0.8678, 0.2077], ["O", 0.2254, 0.9272, 0.2145], ["Sn", 0.3608, 0.5848, 0.7328], ["Sn", 0.6366, 0.1833, 0.8265], ["Sn", 0.0667, 0.1705, 0.153], ["O", 0.8944, 0.2023, 0.0886], ["O", 0.345, 0.3462, 0.0109], ["O", 0.5323, 0.61, 0.6215], ["O", 0.3006, 0.0173, 0.8577], ["Sn", 0.3845, 0.8914, 0.2927], ["O", 0.6891, 0.3624, 0.2592], ["Hf", 0.4607, 0.3118, 0.585], ["O", 0.4886, 0.8353, 0.4524], ["O", 0.4042, 0.0104, 0.0676], ["O", 0.3449, 0.4646, 0.5976], ["O", 0.086, 0.9053, 0.9556], ["O", 0.455, 0.2866, 0.2165], ["Sn", 0.2047, 0.4356, 0.953], ["Hf", 0.5723, 0.2342, 0.3267], ["O", 0.8411, 0.1858, 0.3232], ["O", 0.5173, 0.2799, 0.7451], ["Sn", 0.8554, 0.3789, 0.6807], ["Hf", 0.2588, 0.9055, 0.0259], ["O", 0.8781, 0.6916, 0.0294], ["O", 0.3212, 0.7307, 0.3462], ["Sn", 0.4989, 0.3953, 0.0803], ["Sn", 0.935, 0.2812, 0.928], ["O", 0.4508, 0.5658, 0.8785], ["Hf", 0.8408, 0.8296, 0.5022], ["O", 0.5453, 0.1623, 0.5013], ["O", 0.1216, 0.5584, 0.3233], ["Sn", 0.1244, 0.772, 0.5772], ["Sn", 0.972, 0.6483, 0.2831], ["O", 0.3483, 0.7898, 0.8954], ["O", 0.0333, 0.3117, 0.2609], ["O", 0.2438, 0.2654, 0.8243], ["Sn", 0.7017, 0.627, 0.6763], ["Hf", 0.9259, 0.858, 0.0434], ["O", 0.088, 0.3142, 0.0169], ["O", 0.3792, 0.0041, 0.5992], ["Hf", 0.766, 0.5671, 0.9638], ["O", 0.8229, 0.5357, 0.7796], ["O", 0.1269, 0.072, 0.6374], ["Hf", 0.8605, 0.357, 0.2065], ["Hf", 0.7169, 0.4856, 0.417], ["O", 0.344, 0.518, 0.371], ["Hf", 0.4789, 0.6989, 0.9944], ["Hf", 0.1236, 0.2389, 0.699], ["Hf", 0.8005, 0.0154, 0.2857], ["O", 0.8718, 0.8995, 0.8674], ["O", 0.8354, 0.5447, 0.2492], ["O", 0.7306, 0.8145, 0.6494], ["O", 0.671, 0.6923, 0.8467], ["Hf", 0.6837, 0.8904, 0.8181], ["O", 0.3268, 0.7232, 0.6188], ["O", 0.7044, 0.9504, 0.4375], ["Sn", 0.6742, 0.7483, 0.227], ["O", 0.6015, 0.6291, 0.3528], ["O", 0.1166, 0.5971, 0.5796], ["O", 0.3023, 0.2342, 0.5636], ["O", 0.1125, 0.1148, 0.3606], ["Hf", 0.451, 0.6581, 0.4613], ["O", 0.9253, 0.9757, 0.4144], ["O", 0.0121, 0.7586, 0.424], ["O", 0.7602, 0.9102, 0.1291], ["O", 0.9767, 0.0055, 0.1813], ["O", 0.7855, 0.2796, 0.8233], ["O", 0.2024, 0.1064, 0.0618], ["O", 0.3861, 0.0575, 0.3559], ["Sn", 0.9768, 0.2393, 0.4307], ["O", 0.0074, 0.3702, 0.7768], ["O", 0.6396, 0.4319, 0.9848], ["O", 0.1056, 0.3329, 0.5241], ["O", 0.711, 0.4378, 0.6025], ["O", 0.5561, 0.3885, 0.4447], ["O", 0.438, 0.5568, 0.1286]]}, "run_times": ["r²SCAN and HSE06 on the channel's crystal in our DFT code (4 atoms): 11 s on 16 vCPUs (Intel Xeon).", "melt, quench and vibrations of the glass with PET-MAD, 6 runs (105 atoms): 2,348 to 2,529 s each on 4 vCPUs (AMD EPYC).", "r²SCAN relaxation of the glass in our DFT code, 6 runs (105 atoms): 312 to 804 s each on 16 vCPUs (AMD EPYC, Intel Xeon).", "levels of the glass in our DFT code, once with HSE06 and twice with dielectric-dependent PBE0, 6 runs (105 atoms): 402 to 939 s each on 16 vCPUs (AMD EPYC, Intel Xeon).", "melt and quench of the insulator on the channel with PET-MAD, 10 runs (282 atoms): 832 to 1,632 s each on 16 vCPUs (AMD EPYC, Intel Xeon).", "r²SCAN relaxation of the stack in our DFT code, 10 runs (372 atoms): 363 to 1,098 s each on 16 vCPUs (AMD EPYC, Intel Xeon)."]}